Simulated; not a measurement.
{"formula": "NpP2O7", "space_group": "Pa-3", "property": "vacancy", "of": {"defect": "Np vacancy", "charge": 0}, "method": {"name": "r²SCAN supercell, relaxed in a fixed cell", "program": "dft", "known_error": "In 25 pure metals the vacancy's energy was 0.3 eV from the measured one on average and up to 1.1 eV off, and five vacancies other than O's in compounds with a gap were 0.2 to 1.1 eV too low; no alloy or metallic compound was checked, and of magnetic compounds only two oxides, whose O vacancies were 0.3 and 0.9 eV too high."}, "notes": ["Only the neutral defect was calculated, though in a crystal with a gap a charged one may cost less.", "The values leave out spin–orbit coupling.", "The remaining notes are on the crystal's structure and ground state.", "A partly filled 5f shell has several states in r²SCAN, and a calculation can end in one that is up to 0.1 eV per atom above the lowest, with another gap and another ranking of the magnetic orders.", "The ground state's moments on neptunium are the spins alone, without the orbital moments that spin–orbit coupling brings. The real moments on neptunium, and their order, may be quite different, or they may vanish.", "r²SCAN puts the filled 5f levels of neptunium too high and the empty ones too low, so the real gap may be much wider than r²SCAN's, as it was by 1.5 to 2 eV in our tests of three dioxides.", "With spin–orbit coupling a gap in r²SCAN is usually too narrow, so it needn't be nearer the real one than the gap without.", "r²SCAN can choose the wrong magnetic order, or give one to a crystal that really has none."], "caution": "The crystal's structure or ground state is in some doubt; see the notes after the results.", "structure": {"cell": {"a": 8.819}, "sites": [["Np", "4a", 0, 0, 0], ["P", "8c", 0.3969, 0.3969, 0.3969], ["O", "4b", 0.5, 0.5, 0.5], ["O", "24d", 0.0552, 0.7345, 0.4255]], "relaxed_in": "r²SCAN", "starting_structure": "a guess, made by putting other elements into another crystal's structure, and relaxing or resizing it with learned potentials"}, "values": {"formation_energy_with_its_atom_put_in_its_element_eV": null, "element_as": null, "change_of_net_moment_muB": null}, "ground_state": {"method": "r²SCAN", "program": "dft", "energy_above_hull_meV_per_atom": 20, "magnetic_order": "ferromagnetic", "kind_of_order_is_decided_in_this_method": false}, "notes_on_the_results": {"notes": ["Its energy isn't settled. The crystal itself has a lower form, into which the defect lets it relax. With the atom put back, the supercell of 80 atoms relaxes to 5 meV per atom under the crystal, or 0.40 eV in all. There O has moved furthest, by 0.40 Å, and to within 0.1 Å the space group is R-3. In a supercell of 80 atoms that repeats every 12.5 Å, the calculation gave 18.26 eV for the vacancy, against α-Np (space group Pnma). That is after 0.26 eV was taken off, by an estimate, for electrons or holes that crowd the bands. The vacancy is set against the supercell relaxed without it, which lies 0.40 eV under the undistorted crystal. The cell's net moment changed by −7.00 μB. A lone vacancy's energy in this crystal may be very different, so nothing here counts as a value. A learned potential (PET-OMat) finds the crystal itself ready to distort, as DFT does, so DFT started from the undistorted crystal. There was no general search for other minima, and one may be lower. Five further starting structures for DFT had a new bond or two between the vacancy's anions, or one anion moved into the empty site. None of those finished.", "The remaining notes are on the crystal's structure and ground state.", "The crystal lies 20 meV per atom above another structure of this formula, one built by analogy with a form of HfP₂O₇, in space group P2_1/c.", "The magnetic order is undecided, since the lowest states are too close to rank with confidence.", "The gap depends on the order: in r²SCAN and on the same k-points, another state, with opposed spins and no net moment, has a gap that is 0.11 eV wider.", "The ground state's band edges weren't searched for again with spin–orbit coupling, so its gap with that may be too wide."]}, "run_times": {"this_property": ["The learned potential PET-OMat, relaxations of a supercell with a vacancy (79 atoms, 1 defect position): 3.1 min on 16 vCPUs (Intel Xeon).", "r²SCAN relaxation in a fixed cell, 2 runs (2×2×2 k-mesh, spin-polarised): 24 min (80 atoms, 7 steps) and 27 min (79 atoms, 22 steps) on 16 vCPUs.", "r²SCAN single point, 4 runs (spin-polarised): from 72 s (40 atoms, 32 k-points) to 35 min (79 atoms, 2×2×2 k-mesh) on 16 vCPUs (Intel Xeon), summing to 66 min.", "r²SCAN single point (40 atoms, 16 k-points, spin-polarised): 3.9 min on 4 vCPUs (Intel Xeon).", "r²SCAN relaxation in a fixed cell, with its SCF unconverged, 5 runs (79 atoms, 2×2×2 k-mesh, spin-polarised): 5.9 to 23 min each on 16 vCPUs, summing to 84 min.", "r²SCAN relaxation in a fixed cell, unfinished, 5 runs (79 atoms, 2×2×2 k-mesh, spin-polarised): 5.0 h each on 32 vCPUs (Intel Xeon), summing to 25 h.", "Together these used 855 vCPU-hours.", "Its runs, timed or not, include those on the perfect crystal, but not any shared ones behind its element's energy."]}}